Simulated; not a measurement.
{"material": "V₂Ga₅ on Si(110)", "family": "metallic compounds on silicon and germanium", "design": {"semiconductor": "Si", "face": "(110)", "contact": "V2Ga5"}, "name": "V₂Ga₅ on Si(110)", "semiconductor": "Si", "semiconductor_face": "(110)", "contact": "V2Ga5", "contact_structure": "relaxed from COD 9008112", "contact_space_group": "P4/mbm", "spin": "none, so any magnetic order is left out", "terminating_element": null, "segregated_element": null, "method": "Periodic cells of alternating semiconductor and contact, each with two interfaces and its own orientation of the contact, which takes the strain. The learned potential PET-MAD chose each cell's endings and arrangement. Our DFT code then relaxed all but the semiconductor's middle in r²SCAN (PAW, 480 eV). A barrier joins r²SCAN's Fermi level to the bulk's HSE06 band edges through the electrostatic potential in that middle, with spin–orbit coupling in the valence edge. It and the interface energy are means of the cell's two interfaces. The interface energy is against the bulk semiconductor and the strained contact, whose strain energy is the learned potential's, at the chemical potentials given, which are in the middle of any range that is left free, and against the pure element for any added atoms. That with no reservoir has each cell at the potentials that favour it least, of those that the two crystals allow. A relaxation has settled once its forces are under 0.12 eV/Å and the next step promises under 0.03 eV, or once they are under 0.35 eV/Å and two steps have gained under 0.03 eV.", "check_against_measurements": {"summary": "This method failed its comparison with measurements on such contacts. Against published barriers of 12 compound contacts on Si and Ge, half of them sputtered nitrides and most with one reading, it was 0.30 eV off (root mean square). The difference between two contacts was 0.36 eV off, which is worse than the 0.26 eV of predicting none, and had the right sign in only 7 of 18 pairs that differ by 0.2 eV or more. Three of the nitrides, including the worst miss, had an amorphous layer at the interface, which the calculation lacks, but it fails without them too. SiGe and interface energies are unchecked. So these values are this method's, and aren't known to be a real contact's.", "properties": {}}, "notes": ["with one cell, the barrier is that of the arrangement found, and another search could give a different one", "every interface is clean and at 0 K; the search lets the outer 3 to 4 Å of each crystal mix, which for a reactive metal can take up most or all of the contact, as that may be only 11 Å thick", "the search is short and can miss the lowest arrangement, and the barriers have no image lowering or band bending", "the k-mesh is shifted to leave out the zone's centre, so states at a band's very edge aren't sampled; a negative barrier means that the Fermi level lies in the band, and its size is rough", "VASP supplied the band edges' small steps from the k-mesh to the true extrema, and the spin–orbit shift"], "electron_barrier_eV": 0.73, "hole_barrier_eV": 0.39, "hse06_band_gap_eV": 1.12, "interface_energy_J_per_m2": 0.99, "interface_energy_with_no_reservoir_J_per_m2": 1.14, "values_are": "means over the cells", "cells_without_a_result": 0, "barrier_standard_error_eV": 0.14, "barrier_standard_error_is": "from the 0.14 eV by which such a contact's cells usually scatter", "chemical_potentials_against_the_elements_eV": {"Si": 0.0, "V": -0.47, "Ga": -0.19}, "cells": [{"contact_face": "(210)", "contact_strains_percent": [2.5, -3.4], "area_angstrom2": 104.6, "formula": "Ga71Si130V24", "electron_barrier_eV": 0.73, "hole_barrier_eV": 0.39, "interface_energy_J_per_m2": 0.99, "k_mesh": [6, 2, 1], "largest_force_eV_per_angstrom": 0.073, "relaxation_settled": true, "thickest_mixed_layer_angstrom": 0.0, "contact_atoms": 95, "contact_atoms_over_3.6_angstrom_from_the_semiconductors": 74, "structure_from_the_learned_potential": {"lattice_angstrom": [[0.0, 5.44, 0.0], [-19.232, 0.0, 0.0], [5.558, 2.672, 39.8]], "species": ["Ga", "V", "V", "Ga", "Ga", "Ga", "V", "Ga", "V", "Ga", "V", "V", "Ga", "Ga", "Ga", "Ga", "Ga", "Ga", "Ga", "Ga", "Ga", "Ga", "Ga", "Ga", "Si", "Si", "Si", "Si", "Si", "Si", "Si", "Si", "Si", "Si", "Si", "Si", "Si", "Si", "Si", "Si", "Si", "Si", "Si", "Si", "Si", "Si", "Si", "Si", "Si", "Si", "Si", "Si", "Si", "Si", "Si", "Si", "Si", "Si", "Si", "Si", "Si", "Si", "Si", "Si", "Si", "Si", "Si", "Si", "Si", "Si", "Si", "Si", "Si", "Si", "Si", "Si", "Si", "Si", "Si", "Si", "Si", "Si", "Si", "Si", "Si", "Si", "Si", "Si", "Si", "Si", "Si", "Si", "Si", "Si", "Si", "Si", "Si", "Si", "Si", "Si", "Si", "Si", "Si", "Si", "Si", "Si", "Si", "Si", "Si", "Si", "Si", "Si", "Si", "Si", "Si", "Si", "Si", "Si", "Si", "Si", "Si", "Si", "Si", "Si", "Si", "Si", "Si", "Si", "Si", "Si", "Si", "Si", "Si", "Si", "Si", "Si", "Si", "Si", "Si", "Si", "Si", "Si", "Si", "Si", "Si", "Si", "Si", "Si", "Si", "Si", "Si", "Si", "Si", "Si", "Ga", "Ga", "Ga", "Ga", "Ga", "Ga", "Ga", "Ga", "Ga", "Ga", "Ga", "Ga", "Ga", "V", "V", "Ga", "V", "V", "Ga", "Ga", "Ga", "Ga", "V", "V", "Ga", "V", "V", "Ga", "Ga", "Ga", "Ga", "Ga", "Ga", "Ga", "Ga", "Ga", "Ga", "Ga", "Ga", "Ga", "Ga", "V", "V", "V", "V", "Ga", "Ga", "Ga", "Ga", "Ga", "Ga", "V", "V", "V", "V", "Ga", "Ga", "Ga", "Ga", "Ga", "Ga", "Ga", "Ga", "Ga", "Ga", "Ga", "Ga", "Ga", "Ga", "V", "V"], "cartesian_positions_angstrom": [[-5.56, 2.144, -16.066], [-7.77, 3.53, -16.082], [-7.741, 0.737, -16.018], [-16.13, 2.064, -15.739], [-16.216, 4.748, -15.742], [-1.315, 4.781, -15.642], [-13.846, 3.396, -15.731], [-1.23, 2.086, -15.658], [-13.869, 0.647, -15.708], [-5.567, 4.782, -15.683], [-3.446, 3.386, -15.406], [-3.453, 0.777, -15.349], [-9.676, 4.782, -14.846], [-11.688, 1.989, -14.784], [-9.231, 2.125, -14.167], [-12.02, 4.722, -14.094], [-18.052, 2.007, -13.965], [-18.533, 4.827, -13.959], [-14.692, 4.826, -13.635], [-7.414, 5.326, -13.644], [-5.359, 1.574, -13.591], [-14.021, 1.919, -13.565], [-2.588, 1.962, -13.381], [-3.596, 4.864, -13.349], [-9.582, 2.752, -11.754], [-17.345, 2.689, -11.67], [-19.171, 4.162, -11.638], [-11.592, 4.052, -11.7], [-7.653, 4.113, -11.574], [-15.398, 4.045, -11.501], [-5.729, 2.743, -11.476], [-13.496, 2.692, -11.4], [-1.857, 2.806, -11.337], [-3.817, 4.061, -11.194], [-9.612, 1.387, -9.776], [-11.512, 5.411, -9.741], [-17.303, 1.381, -9.683], [-19.194, 5.451, -9.65], [-7.699, 5.456, -9.642], [-15.414, 5.438, -9.617], [-13.452, 1.28, -9.579], [-5.796, 1.382, -9.57], [-1.865, 1.363, -9.518], [-3.844, 0.101, -9.447], [-9.619, 2.696, -7.772], [-11.521, 4.08, -7.764], [-17.298, 2.714, -7.724], [-19.2, 4.092, -7.71], [-13.446, 2.707, -7.702], [-7.721, 4.096, -7.711], [-15.379, 4.068, -7.701], [-5.788, 2.758, -7.667], [-1.896, 2.75, -7.635], [-3.84, 4.092, -7.615], [-13.449, 1.358, -5.771], [-9.623, 1.37, -5.801], [-5.785, 1.366, -5.766], [-1.906, 1.358, -5.748], [-17.296, 1.364, -5.783], [-11.532, -0.015, -5.802], [-7.71, 0.002, -5.774], [-3.848, 0.025, -5.728], [0.019, 0.003, -5.774], [-15.376, -0.004, -5.776], [-11.539, 4.08, -3.846], [-7.693, 4.08, -3.846], [-3.846, 4.08, -3.846], [0.0, 4.08, -3.846], [-15.386, 4.08, -3.846], [-9.616, 2.72, -3.846], [-5.77, 2.72, -3.846], [-1.923, 2.72, -3.846], [-17.309, 2.72, -3.846], [-13.462, 2.72, -3.846], [-9.616, 1.36, -1.923], [-5.77, 1.36, -1.923], [-1.923, 1.36, -1.923], [-17.309, 1.36, -1.923], [-13.462, 1.36, -1.923], [-7.693, 0.0, -1.923], [-3.846, 0.0, -1.923], [-19.232, 0.0, -1.923], [-15.386, 0.0, -1.923], [-11.539, 0.0, -1.923], [-7.693, 4.08, 0.0], [-3.846, 4.08, 0.0], [0.0, 4.08, 0.0], [-15.386, 4.08, 0.0], [-11.539, 4.08, 0.0], [-5.77, 2.72, 0.0], [-1.923, 2.72, 0.0], [-17.309, 2.72, 0.0], [-13.462, 2.72, 0.0], [-9.616, 2.72, 0.0], [-5.77, 1.36, 1.923], [-1.923, 1.36, 1.923], [-17.309, 1.36, 1.923], [-13.462, 1.36, 1.923], [-9.616, 1.36, 1.923], [-3.846, 0.0, 1.923], [-19.232, 0.0, 1.923], [-15.386, 0.0, 1.923], [-11.539, 0.0, 1.923], [-7.693, 0.0, 1.923], [-3.846, 4.08, 3.846], [0.0, 4.08, 3.846], [-15.386, 4.08, 3.846], [-11.539, 4.08, 3.846], [-7.693, 4.08, 3.846], [-1.923, 2.72, 3.846], [-17.309, 2.72, 3.846], [-13.462, 2.72, 3.846], [-9.616, 2.72, 3.846], [-5.77, 2.72, 3.846], [-1.907, 1.365, 5.792], [-17.312, 1.369, 5.79], [-13.487, 1.368, 5.801], [-9.638, 1.344, 5.732], [-5.752, 1.347, 5.749], [0.004, -0.012, 5.804], [-15.398, -0.012, 5.8], [-11.571, -0.001, 5.765], [-7.695, 0.015, 5.732], [-3.824, -0.003, 5.761], [-7.691, 4.048, 7.595], [-9.642, 2.726, 7.614], [-5.751, 2.729, 7.644], [-3.818, 4.071, 7.673], [-11.579, 4.077, 7.686], [-17.325, 2.711, 7.742], [-15.394, 4.088, 7.761], [-13.488, 2.709, 7.764], [-0.012, 4.088, 7.768], [-1.909, 2.698, 7.752], [-9.617, 1.282, 9.448], [-7.666, 0.001, 9.458], [-5.761, 1.332, 9.526], [-3.842, 0.021, 9.565], [-17.345, 1.3, 9.643], [-11.578, 0.024, 9.595], [-15.374, 0.03, 9.702], [-0.051, 5.403, 9.757], [-1.942, 1.377, 9.737], [-13.467, 1.419, 9.772], [-9.572, 2.722, 11.227], [-7.642, 4.027, 11.286], [-5.758, 2.658, 11.436], [-17.326, 2.709, 11.487], [-3.939, 4.112, 11.448], [-11.439, 4.086, 11.478], [-15.427, 4.086, 11.606], [-0.053, 4.031, 11.72], [-2.057, 2.722, 11.711], [-13.421, 2.801, 11.782], [-9.224, 2.011, 13.419], [-8.012, 4.907, 13.422], [-10.651, 5.065, 13.542], [-4.629, 4.875, 13.618], [-16.999, 1.911, 13.698], [-16.296, 4.807, 13.753], [-5.231, 2.007, 13.705], [-13.259, 1.944, 14.113], [-19.158, 4.753, 14.107], [-13.215, 4.791, 14.326], [-2.558, 2.03, 14.14], [-0.168, 2.023, 14.764], [-2.35, 4.736, 14.816], [-8.974, 0.59, 15.407], [-8.945, 3.462, 15.476], [-11.101, 2.051, 15.726], [-17.456, 0.537, 15.794], [-17.462, 3.453, 15.821], [-15.232, 2.034, 15.852], [-6.727, 4.747, 15.762], [-6.823, 2.043, 15.837], [-11.128, 4.734, 16.012], [-4.488, 0.707, 15.848], [-4.481, 3.402, 15.866], [-15.153, 4.737, 16.078], [-13.112, 3.317, 16.751], [-13.111, 0.752, 16.814], [-0.089, 4.732, 17.172], [-0.015, 2.016, 17.295], [-2.713, 4.762, 17.34], [-2.669, 2.043, 17.204], [-9.059, 4.748, 17.689], [-9.049, 2.026, 17.639], [-16.817, 4.728, 18.011], [-16.784, 2.009, 17.948], [-5.341, 4.752, 18.12], [-5.374, 2.036, 18.11], [-11.705, 4.748, 18.622], [-11.631, 2.03, 18.512], [-14.286, 4.746, 18.739], [-14.313, 2.034, 18.727], [-1.268, 3.388, 19.198], [-1.271, 0.676, 19.185], [-9.838, 3.358, 19.848], [-9.824, 0.682, 19.836], [-7.532, 4.743, 19.838], [-7.528, 2.026, 19.839], [-3.36, 4.75, 19.855], [-3.356, 2.031, 19.789], [-18.425, 4.75, 20.011], [-18.404, 2.029, 20.009], [-16.094, 3.372, 20.144], [-16.104, 0.672, 20.138], [-5.418, 3.384, 20.523], [-5.42, 0.674, 20.515], [-11.63, 4.738, 21.393], [-11.643, 2.018, 21.359], [-14.24, 4.74, 21.504], [-14.247, 2.021, 21.529], [-1.397, 4.772, 21.551], [-1.376, 2.052, 21.57], [-9.094, 4.72, 21.949], [-9.098, 1.997, 21.963], [-16.919, 4.745, 22.22], [-16.916, 2.032, 22.258], [-4.001, 4.771, 22.472], [-3.983, 2.058, 22.335], [-6.595, 4.732, 22.482], [-6.574, 2.006, 22.577], [-12.811, 3.376, 23.498], [-12.812, 0.655, 23.476]]}, "structure_relaxed_in_r2scan": {"lattice_angstrom": [[0.0, 5.44, 0.0], [-19.232, 0.0, 0.0], [5.558, 2.706, 39.795]], "species": ["Ga", "V", "V", "Ga", "Ga", "Ga", "V", "Ga", "V", "Ga", "V", "V", "Ga", "Ga", "Ga", "Ga", "Ga", "Ga", "Ga", "Ga", "Ga", "Ga", "Ga", "Ga", "Si", "Si", "Si", "Si", "Si", "Si", "Si", "Si", "Si", "Si", "Si", "Si", "Si", "Si", "Si", "Si", "Si", "Si", "Si", "Si", "Si", "Si", "Si", "Si", "Si", "Si", "Si", "Si", "Si", "Si", "Si", "Si", "Si", "Si", "Si", "Si", "Si", "Si", "Si", "Si", "Si", "Si", "Si", "Si", "Si", "Si", "Si", "Si", "Si", "Si", "Si", "Si", "Si", "Si", "Si", "Si", "Si", "Si", "Si", "Si", "Si", "Si", "Si", "Si", "Si", "Si", "Si", "Si", "Si", "Si", "Si", "Si", "Si", "Si", "Si", "Si", "Si", "Si", "Si", "Si", "Si", "Si", "Si", "Si", "Si", "Si", "Si", "Si", "Si", "Si", "Si", "Si", "Si", "Si", "Si", "Si", "Si", "Si", "Si", "Si", "Si", "Si", "Si", "Si", "Si", "Si", "Si", "Si", "Si", "Si", "Si", "Si", "Si", "Si", "Si", "Si", "Si", "Si", "Si", "Si", "Si", "Si", "Si", "Si", "Si", "Si", "Si", "Si", "Si", "Si", "Ga", "Ga", "Ga", "Ga", "Ga", "Ga", "Ga", "Ga", "Ga", "Ga", "Ga", "Ga", "Ga", "V", "V", "Ga", "V", "V", "Ga", "Ga", "Ga", "Ga", "V", "V", "Ga", "V", "V", "Ga", "Ga", "Ga", "Ga", "Ga", "Ga", "Ga", "Ga", "Ga", "Ga", "Ga", "Ga", "Ga", "Ga", "V", "V", "V", "V", "Ga", "Ga", "Ga", "Ga", "Ga", "Ga", "V", "V", "V", "V", "Ga", "Ga", "Ga", "Ga", "Ga", "Ga", "Ga", "Ga", "Ga", "Ga", "Ga", "Ga", "Ga", "Ga", "V", "V"], "cartesian_positions_angstrom": [[-5.562, 2.15, -16.067], [-7.774, 3.48, -16.08], [-7.728, 0.757, -16.012], [-16.13, 2.052, -15.72], [-16.22, 4.752, -15.706], [-1.333, 4.78, -15.618], [-13.861, 3.396, -15.69], [-1.256, 2.069, -15.615], [-13.886, 0.633, -15.673], [-5.577, 4.798, -15.773], [-3.47, 3.395, -15.39], [-3.482, 0.746, -15.356], [-9.689, 4.714, -14.845], [-11.701, 1.976, -14.796], [-9.246, 2.074, -14.181], [-12.031, 4.728, -14.085], [-18.021, 2.005, -13.955], [-18.591, 4.814, -13.944], [-14.666, 4.808, -13.597], [-7.433, 5.31, -13.646], [-5.394, 1.537, -13.589], [-14.012, 1.92, -13.538], [-2.651, 1.955, -13.36], [-3.555, 4.853, -13.329], [-9.594, 2.721, -11.76], [-17.349, 2.675, -11.648], [-19.186, 4.142, -11.616], [-11.601, 4.04, -11.699], [-7.678, 4.098, -11.572], [-15.406, 4.036, -11.479], [-5.744, 2.74, -11.496], [-13.496, 2.679, -11.368], [-1.874, 2.785, -11.328], [-3.832, 4.059, -11.181], [-9.626, 1.377, -9.768], [-11.515, 5.39, -9.739], [-17.312, 1.373, -9.662], [-19.199, 5.433, -9.634], [-7.711, 5.449, -9.646], [-15.427, 5.428, -9.6], [-13.456, 1.256, -9.56], [-5.811, 1.382, -9.584], [-1.866, 1.35, -9.508], [-3.856, 0.105, -9.442], [-9.624, 2.691, -7.773], [-11.524, 4.07, -7.762], [-17.303, 2.708, -7.71], [-19.206, 4.081, -7.695], [-13.449, 2.699, -7.698], [-7.73, 4.094, -7.713], [-15.384, 4.057, -7.692], [-5.798, 2.758, -7.679], [-1.905, 2.746, -7.636], [-3.85, 4.09, -7.615], [-13.449, 1.354, -5.768], [-9.625, 1.369, -5.8], [-5.791, 1.366, -5.772], [-1.913, 1.356, -5.747], [-17.298, 1.356, -5.776], [-11.531, -0.018, -5.803], [-7.714, 0.0, -5.777], [-3.854, 0.023, -5.73], [0.014, 0.003, -5.771], [-15.376, -0.006, -5.775], [-11.539, 4.08, -3.846], [-7.693, 4.08, -3.846], [-3.846, 4.08, -3.846], [0.0, 4.08, -3.846], [-15.386, 4.08, -3.846], [-9.616, 2.72, -3.846], [-5.77, 2.72, -3.846], [-1.923, 2.72, -3.846], [-17.309, 2.72, -3.846], [-13.462, 2.72, -3.846], [-9.616, 1.36, -1.923], [-5.77, 1.36, -1.923], [-1.923, 1.36, -1.923], [-17.309, 1.36, -1.923], [-13.462, 1.36, -1.923], [-7.693, 0.0, -1.923], [-3.846, 0.0, -1.923], [-19.232, 0.0, -1.923], [-15.386, 0.0, -1.923], [-11.539, 0.0, -1.923], [-7.693, 4.08, 0.0], [-3.846, 4.08, 0.0], [0.0, 4.08, 0.0], [-15.386, 4.08, 0.0], [-11.539, 4.08, 0.0], [-5.77, 2.72, 0.0], [-1.923, 2.72, 0.0], [-17.309, 2.72, 0.0], [-13.462, 2.72, 0.0], [-9.616, 2.72, 0.0], [-5.77, 1.36, 1.923], [-1.923, 1.36, 1.923], [-17.309, 1.36, 1.923], [-13.462, 1.36, 1.923], [-9.616, 1.36, 1.923], [-3.846, 0.0, 1.923], [-19.232, 0.0, 1.923], [-15.386, 0.0, 1.923], [-11.539, 0.0, 1.923], [-7.693, 0.0, 1.923], [-3.846, 4.08, 3.846], [0.0, 4.08, 3.846], [-15.386, 4.08, 3.846], [-11.539, 4.08, 3.846], [-7.693, 4.08, 3.846], [-1.923, 2.72, 3.846], [-17.309, 2.72, 3.846], [-13.462, 2.72, 3.846], [-9.616, 2.72, 3.846], [-5.77, 2.72, 3.846], [-1.904, 1.37, 5.798], [-17.312, 1.374, 5.79], [-13.482, 1.365, 5.802], [-9.632, 1.346, 5.732], [-5.744, 1.346, 5.751], [0.006, -0.008, 5.802], [-15.398, -0.009, 5.797], [-11.564, 0.001, 5.762], [-7.688, 0.014, 5.734], [-3.816, -0.002, 5.761], [-7.68, 4.038, 7.594], [-9.634, 2.724, 7.615], [-5.736, 2.732, 7.642], [-3.81, 4.082, 7.68], [-11.572, 4.076, 7.679], [-17.322, 2.72, 7.735], [-15.385, 4.091, 7.757], [-13.48, 2.715, 7.757], [-0.012, 4.095, 7.769], [-1.905, 2.707, 7.758], [-9.599, 1.256, 9.431], [-7.642, -0.01, 9.45], [-5.752, 1.342, 9.523], [-3.829, 0.034, 9.57], [-17.34, 1.294, 9.622], [-11.572, 0.016, 9.584], [-15.356, 0.035, 9.69], [-0.053, 5.409, 9.756], [-1.935, 1.398, 9.749], [-13.454, 1.428, 9.764], [-9.561, 2.699, 11.202], [-7.644, 4.035, 11.288], [-5.75, 2.671, 11.434], [-17.321, 2.73, 11.439], [-3.922, 4.131, 11.462], [-11.416, 4.071, 11.459], [-15.422, 4.11, 11.604], [-0.048, 4.048, 11.716], [-2.051, 2.727, 11.74], [-13.419, 2.805, 11.78], [-9.219, 2.01, 13.4], [-8.043, 4.934, 13.414], [-10.651, 5.029, 13.532], [-4.6, 4.862, 13.653], [-17.034, 1.943, 13.653], [-16.362, 4.824, 13.723], [-5.226, 2.013, 13.694], [-13.244, 2.002, 14.164], [-19.147, 4.757, 14.104], [-13.129, 4.81, 14.399], [-2.602, 2.075, 14.198], [-0.209, 2.015, 14.768], [-2.328, 4.78, 14.872], [-8.953, 0.647, 15.427], [-8.935, 3.452, 15.482], [-11.084, 2.054, 15.782], [-17.448, 0.616, 15.76], [-17.456, 3.431, 15.775], [-15.223, 2.055, 15.883], [-6.73, 4.777, 15.755], [-6.815, 2.062, 15.835], [-11.095, 4.758, 16.023], [-4.515, 0.742, 15.862], [-4.509, 3.398, 15.866], [-15.159, 4.762, 16.003], [-13.124, 3.371, 16.764], [-13.128, 0.758, 16.802], [-0.115, 4.764, 17.121], [-0.002, 2.049, 17.308], [-2.704, 4.783, 17.345], [-2.654, 2.064, 17.2], [-9.02, 4.767, 17.694], [-9.036, 2.046, 17.676], [-16.794, 4.758, 17.982], [-16.756, 2.038, 17.969], [-5.314, 4.779, 18.124], [-5.379, 2.063, 18.118], [-11.695, 4.766, 18.634], [-11.649, 2.054, 18.561], [-14.266, 4.767, 18.766], [-14.274, 2.058, 18.769], [-1.236, 3.408, 19.208], [-1.228, 0.703, 19.2], [-9.816, 3.395, 19.854], [-9.813, 0.686, 19.842], [-7.527, 4.762, 19.865], [-7.538, 2.048, 19.868], [-3.359, 4.775, 19.84], [-3.337, 2.051, 19.803], [-18.4, 4.772, 20.008], [-18.383, 2.052, 20.009], [-16.105, 3.414, 20.149], [-16.102, 0.686, 20.137], [-5.427, 3.39, 20.526], [-5.43, 0.713, 20.517], [-11.643, 4.758, 21.394], [-11.663, 2.043, 21.364], [-14.225, 4.764, 21.505], [-14.252, 2.046, 21.546], [-1.402, 4.793, 21.54], [-1.37, 2.071, 21.572], [-9.102, 4.747, 21.962], [-9.134, 2.023, 21.981], [-16.914, 4.778, 22.23], [-16.916, 2.055, 22.238], [-4.017, 4.779, 22.475], [-3.97, 2.076, 22.356], [-6.598, 4.758, 22.486], [-6.575, 2.032, 22.587], [-12.826, 3.412, 23.562], [-12.824, 0.676, 23.543]]}}], "notes_on_the_results": {"notes": ["the search could add or remove atoms at the chemical potentials given, as if from a reservoir, and the interface energy includes what that gained; had the two crystals been their only source, with pure elements left over, the same cells would give 1.14 J/m², or less if those elements reacted in turn"]}, "run_times": ["structure search with the learned potential PET-MAD (225 atoms): 1,273 s on 16 vCPUs (AMD EPYC).", "r²SCAN relaxation in our DFT code (225 atoms): 857 s on 60 vCPUs (AMD EPYC).", "r²SCAN single point in our DFT code (225 atoms): 455 s on 60 vCPUs (AMD EPYC)."]}